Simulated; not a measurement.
{"step": "SiH3F* → SiH2F* + H*", "face": "CoSi₂(110)", "about": "Part of a network of reactions for the thermal atomic layer deposition of CoSi2 on itself. The slab was cut from the crystal at rev-vdW-DF2's lattice (a = 5.349 Å), and is 7.6 Å thick, with its lowest 60% of atoms held and Co and Si outermost. In rev-vdW-DF2 its surface energy is 16% above that of the lowest face that was tried, (111), at chemical potentials midway between those of the film's equilibria with its two neighbouring solids. In rev-vdW-DF2's tests of this slab with Cl, CO and an adatom, a finer k-mesh than the energies' moved an energy of adsorption by up to 0.03 eV (1.8%), a wider cell (where the site was the same) by 0.02 eV (1.3%), and more held layers by 0.03 eV (1.8%), where the percentages are of those energies' mean size.", "method": "Plane-wave PAW DFT in our DFT code. rev-vdW-DF2 made the structures and vibrations, from starts that learned potentials proposed, and r²SCAN+rVV10, optB88-vdW and RPBE are single points on those structures. optB88-vdW is close kin to rev-vdW-DF2, so their agreement shows little, and RPBE has no dispersion, so it binds large fragments too weakly. A star marks what is adsorbed. Each fragment is alone in its cell on a clean face, where a film that grows is crowded and rough. Energies are electronic, with no zero-point energy unless they say so. The slab is Co30Si60, with its lowest 54 atoms held, in a cell of 1.21 nm² by 25 Å, with a dipole correction. Its k-mesh is 2×2 shifted for structures and 3×3 shifted for energies, which are extrapolated from a Gaussian smearing of 0.2 eV. Each energy had a search for lower electronic states. rev-vdW-DF2's also tested for a magnet, and the other methods have spin only where it found one. Wavenumbers are with the slab held still, so by the reduced mass the stretch of a bond to one of its atoms is too low, by up to about half where that atom is much the lighter. Reactants and products are each at their lowest found, and apart, from runs that aren't among those timed here. For a metal complex that any cycle doses, a whole silane, H2, O2, O3 and N2O, that is only among the forms in which it lands from the gas. Free molecules and solids were relaxed in rev-vdW-DF2 too, in cells and meshes of their own, and each method has one cutoff for them and the slab. Atoms count as bonded within 1.22 times the sum of their covalent radii plus 0.1 Å, and hollows of different stacking aren't told apart.", "search": "The learned potential PET-MAD began 18 scans and 40 guesses with the bonds half made, and refined the lowest, which it also tried at 24 other places. Another learned potential climbed from 32 copies of the lowest tops. DFT tried 4 of the lowest paths, and a lower one may exist. Moves between sites and conformers are taken to be faster than the step. One calculator jumped between all these structures, which is the likely cause of any warning on its trajectory's energy.", "known_errors": ["Against 15 barriers of small molecules on Ru, Rh, Ir and NiAl, derived from measurements (three are those of functionals that match molecular beams, one of them RPBE), the mean absolute error was 0.41 eV (46% of the mean size) in rev-vdW-DF2, 0.50 (55%) in r²SCAN+rVV10, 0.35 (39%) in optB88-vdW and 0.16 (18%) in RPBE. On average rev-vdW-DF2 put the 7 from the gas 0.56 eV (77%) too low, the 5 splittings on the surface 0.29 eV (31%) too low and the 3 recombinations 0.28 eV (22%) too high. In rev-vdW-DF2, 29 differences between them of over 0.2 eV (0.87 on average) were 58% off, and 86% had the right sign. So rev-vdW-DF2 missed our pass mark (0.2 eV and 25%, with differences under 50% off and 85% right in sign). RPBE met it. Trends between faces are barely tested. No measured case had a halogen, a precursor or a large ligand, or was on Mo or a silicide.", "A random 162 steps were searched again on PET-MAD alone, about three times as hard and from another seed. In rev-vdW-DF2 its top was over 0.1 eV lower (about 14% of a typical barrier) in 24, and that much higher in 11. Only 10 of the lower ones were converged saddles that lead to the products, and those were at most 0.5 eV lower.", "As a test of the program alone, VASP made r²SCAN+rVV10 single points on the same structures for 1099 steps of smaller fragments without spin. Its barriers differed from our DFT code's by a mean 0.004 eV (0.6% of their mean size), and by at most 0.03."], "outcome": "The top is a saddle that was converged on DFT's forces, with a negative curvature along its mode. DFT relaxations from its two sides gave the structures before and after it. Those could stop at 0.05 eV/Å, so either may be a shelf and no true minimum.", "top_above_the_free_molecule_eV": {"rev-vdW-DF2": 0.12, "r²SCAN+rVV10": 0.06, "optB88-vdW": 0.11, "RPBE": 0.56, "range": "0.50 eV, 235% of their mean size (0.06 eV without RPBE)", "signs": "agree"}, "rates": {"about": "By transition-state theory, at kT/h over the highest in free energy of the top and the two sides, with no tunnelling, diffusion or count of equivalent paths. Where two fragments meet, a constant is per site, and is to be multiplied by both coverages. The adsorbate's atoms vibrate harmonically on a rigid slab, with imaginary modes and those under 50 cm⁻¹ raised to that, which understates the entropy of what is loosely bound.", "°C": [200, 300, 400], "backward": {"rev-vdW-DF2_zero_point_change_to_the_top_eV": -0.05, "rev-vdW-DF2_prefactor_over_the_top_at_300_°C_per_s": "8.1e+13", "log10_rate_constant_per_s": {"rev-vdW-DF2": [-0.8, 1.8, 3.7], "r²SCAN+rVV10": [-4.2, -1.0, 1.3], "optB88-vdW": [0.3, 2.8, 4.5], "RPBE": [0.4, 2.9, 4.6], "range": [4.6, 3.9, 3.3], "range_without_RPBE": [4.5, 3.8, 3.2]}}}, "in_rev-vdW-DF2": {"apart": {"SiH2F*": "Si to 1 Co and 1 Si; H to 1 Co", "H*": "H to 1 Co and 1 Si"}, "along_the_path": {"before": {"eV_against_the_top_on_the_structures_mesh": -0.37, "parting_Si2–H3_Å": 1.49, "bonded": "no bond to the slab"}, "top": {"eV_against_the_top_on_the_structures_mesh": 0.0, "parting_Si2–H3_Å": 1.62, "bonded": "Si to 1 Si; H to 1 Si"}, "after": {"eV_against_the_top_on_the_structures_mesh": -0.53, "parting_Si2–H3_Å": 2.3, "bonded": "Si to 1 Si; H to 1 Si"}}, "at_the_top": {"bonds_to_the_slab_Å": {"Si2–Si(s)": [2.87], "H3–Si(s)": [1.84]}, "own_bonds_Å": {"F1–Si2": 1.62, "Si2–H3": 1.62, "Si2–H4": 1.49, "Si2–H5": 1.49}, "bader_charge_e": -0.16, "bader_charges_e": {"F1": -0.88, "Si2": 2.63, "H3": -0.64, "H4": -0.64, "H5": -0.64}, "work_function_eV": {"clean": 5.09, "with_it": 5.0}, "largest_move_of_a_slab_atom_Å": 0.17, "wavenumbers_cm-1": "292i 24 65 73 143 225 342 648 804 817 847 865 1433 2160 2192", "structure_Å": "F1 0.00 0.00 2.96; Si2 -1.47 -0.58 2.60; H3 -2.16 -1.19 1.26; H4 -1.61 -1.81 3.42; H5 -2.45 0.49 2.88; Si(s) -0.49 -0.67 -0.10; Si(s) -3.30 -1.66 -0.10"}}, "notes": ["SiH3F* has no energy, as it relaxed to SiH2F* + H*."], "doubts": ["Some of these results are doubtful; see the notes after them."], "notes_on_the_results": {"doubts": ["On PET-MAD the molecule broke as it landed in 26 of 40 tries, so it probably also has a faster way to split than this one."]}, "run_times": ["a search for a fragment's poses with the learned potential PET-MAD (95 atoms): 763 s on 16 vCPUs (Intel Xeon).", "a search for a step's saddles with the learned potential PET-MAD (95 atoms): 2,006 s on 16 vCPUs (AMD EPYC).", "rev-vdW-DF2 search for a saddle and its ends in our DFT code, with the learned potential PET-MAD choosing the steps, 3 runs (95 atoms): 998 to 4,108 s each on 16 vCPUs (AMD EPYC, Intel Xeon).", "rev-vdW-DF2 relaxation of a slab in our DFT code (90 atoms): 25 s on 16 vCPUs (AMD EPYC).", "rev-vdW-DF2 single point on a slab in our DFT code, with a search for lower electronic states, 3 runs (90 to 95 atoms): 59 to 470 s each on 16 vCPUs (AMD EPYC, Intel Xeon).", "r²SCAN+rVV10 single point on a slab in our DFT code, with a search for lower electronic states, 2 runs (90 to 95 atoms): 132 to 140 s each on 16 vCPUs (AMD EPYC).", "optB88-vdW single point on a slab in our DFT code, with a search for lower electronic states, 2 runs (90 to 95 atoms): 126 to 154 s each on 16 vCPUs (Intel Xeon).", "RPBE single point on a slab in our DFT code, with a search for lower electronic states, 2 runs (90 to 95 atoms): 31 to 38 s each on 16 vCPUs (AMD EPYC).", "searches for saddles and their ends with a learned potential, and not DFT (95 atoms): 19 s on one shared H100.", "rev-vdW-DF2 relaxation of a held top in our DFT code, with the learned potential PET-MAD choosing the steps (95 atoms): 132 s on 16 vCPUs (AMD EPYC).", "rev-vdW-DF2 force constants of an adsorbate by finite differences in our DFT code (95 atoms): 329 s on 16 vCPUs (AMD EPYC)."]}